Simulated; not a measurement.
{"formula": "SrCaSi", "space_group": "Pnma", "property": "point defect", "of": {"defect": "interstitial H"}, "method": {"name": "r²SCAN supercell at one k-point, searched from several starting structures in PBEsol, corrected for its size, and set against HSE06's band edges", "program": "VASP 6.6.1, with our DFT code for the band edges and the permittivity, and pydefect 0.10.1 for the correction", "known_error": "Hydrogen's levels were 0.07 eV from measured ones on average in eight semiconductors; formation energies were 0.5 eV off for Schottky and Frenkel pairs, nearly all in halides, and a like calculation of neutral oxygen vacancies was 0.8 eV off."}, "notes": ["Charges from +1 to −1 were calculated, in a supercell of 48 atoms whose images lie 12.2 Å apart. There, at one mean-value k-point, away from Γ, VASP relaxed eleven defect structures with PBEsol, and then, with r²SCAN, the best at each charge that the defect held. A relaxation stops, often at its first step in the second functional, once it is predicted to gain under 4 meV more in the first or 8 meV in the second, and that gain is counted. One that runs out of steps may have up to 50 meV left. The size correction (after Kumagai and Oba) uses a static permittivity of 23 to 26 by axis.", "H₂ is taken as no richer than at 1000 K and 1 bar, and all else is at 0 K.", "Only its likeliest places were calculated, so a lower one may have been missed. Only the nearest neighbours are listed, so longer bonds may be left out."], "caution": "Some of these results are doubtful; see the notes after them.", "structure": {"cell": {"a": 8.098, "b": 4.933, "c": 9.097}, "sites": [["Sr", "4c", 0.0222, 0.25, 0.1794], ["Ca", "4c", 0.1475, 0.25, 0.5744], ["Si", "4c", 0.2681, 0.25, 0.895]], "relaxed_in": "r²SCAN", "starting_structure": "a measured one from the Crystallography Open Database"}, "values": {"host_band_gap_eV": 0.86, "stable_charges": [1, -1], "further_charges_may_be_stable": true, "transition_levels": [{"charges": "+1/-1", "above_valence_band_eV": 0.46, "below_conduction_band_eV": 0.39}], "formation_energy_with_fermi_level_at_valence_band_top_eV": {"+1": 0.28, "-1": 1.21}, "formation_energy_with_fermi_level_in_mid_gap_eV": 0.71, "growth_for_these_energies": {"favours_the_defect": "most", "chemical_potentials_from_elements_at_0_K_eV": {"H": -0.78}, "in_equilibrium_with": ["solid CaSi from the Materials Project", "solid SrH₂ from the Materials Project"]}}, "ground_state": {"method": "r²SCAN", "program": "our DFT code", "energy_above_hull_meV_per_atom": 0, "magnetic_order": "none"}, "notes_on_the_results": {"notes": ["Aligned by the mean electrostatic potential, HSE06's valence-band top lies 0.15 eV below r²SCAN's, and its conduction-band bottom 0.01 eV above r²SCAN's, whose gap is 0.69 eV with the supercell's settings. Unless it is said below, a deep level stays put while those edges move, so its depth changes by that edge's shift.", "The level (+1/−1) is where those two charges cross, but the charge 0 may be stable between them, since not every starting structure settled in the search for a distortion that traps its electron. The charge of −1 may not be stable at all, since the state at a charge of 0 may lie lower.", "At a charge of +1, it has 1 Si at 1.58 Å. At a charge of −1, it has 1 Ca at 2.14 Å and 3 Sr at 2.33 to 2.44 Å.", "From H₂ gas at 1000 K and 1 bar, whatever else that would form, H⁺ costs 0.22 eV with the Fermi level at the valence-band top.", "Not every starting structure settled in the search for a distortion that traps an electron at a charge of +1, so a lower state at a charge of 0 may have been missed.", "These further numbers aren't settled. By r²SCAN's own states, at +1, 0 and −1, (+1/0) lies 0.07 eV inside the conduction band.", "The remaining notes are on the crystal's structure and ground state.", "At its size, the gap in r²SCAN is typically 20 to 40% too narrow, by our tests, and can be under half the real one."]}, "run_times": {"this_property": ["Our DFT code, r²SCAN single point (12 atoms, 45 k-points): 8 s on 4 vCPUs (AMD EPYC).", "Our DFT code, HSE06 single point with band energies (12 atoms, 54 k-points, bands at 3 k-points): 2.5 min on 16 vCPUs (AMD EPYC).", "Our DFT code, r²SCAN single point with band energies (12 atoms, 54 k-points, bands at 4 k-points): 9 s on 4 vCPUs (AMD EPYC).", "Our DFT code, r²SCAN DFPT Γ-point phonons, permittivity and Born charges with their ground state (12 atoms, 108 k-points, 500-point k-mesh for the density and further k-points of its own for the field's response): 2.3 min on 16 vCPUs (AMD EPYC).", "pydefect, finite-size charge corrections, 11 runs: 2 to 3 s each on 4 vCPUs (AMD EPYC), summing to 24 s.", "Its runs, timed or not, include those on the perfect crystal, and any on an element, but not those behind its hull of competing phases."]}}